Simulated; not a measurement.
{"formula": "V2Te3", "space_group": "P2_1/m", "property": "band gap", "method": {"name": "HSE06, without phonons or spin–orbit coupling", "program": "dft", "known_error": "In our tests HSE06 and r²SCAN disagreed on which magnets are half-metals, as on Co₂MnSi and Co₂FeSi, and we have no test of one spin's gap against measurement."}, "notes": ["HSE06 exaggerates a metal's splitting of the spins, and can make a half-metal of one that really has no such gap, or no moments.", "The calculation keeps the crystal's symmetry, so it could miss a gap that needs orbitals or charges to order, or atoms to pair.", "The remaining notes are on the crystal's structure and ground state.", "r²SCAN can give a metal moments that are too large, or that the real one lacks, and can choose the wrong order.", "r²SCAN's large moments on V made several metals' volumes over 5% too large in our tests."], "structure": {"cell": {"a": 6.883, "b": 3.961, "c": 9.502, "beta": 104.17}, "sites": [["V", "2e", 0.1137, 0.25, 0.1456], ["V", "2e", 0.2923, 0.25, 0.5012], ["Te", "2e", 0.5238, 0.25, 0.3151], ["Te", "2e", 0.7402, 0.25, 0.9975], ["Te", "2e", 0.9678, 0.25, 0.6551]], "relaxed_in": "r²SCAN", "starting_structure": "a calculated one from the Alexandria database"}, "values": {"band_gap_eV": 0.0, "gap_of_one_spin_eV": 0.46}, "ground_state": {"method": "r²SCAN", "program": "dft", "energy_above_hull_meV_per_atom": 28, "band_gap_eV": 0.0, "band_gap_with_spin_orbit_eV": 0.0, "magnetic_order": "ferrimagnetic", "kind_of_order_is_decided_in_this_method": false}, "notes_on_the_results": {"notes": ["The valence and conduction bands overlap, by at least 0.60 eV.", "It is a half-metal in HSE06: the spin of the negative moments has a gap of 0.46 eV, with the Fermi level about 0.1 eV above the gap's lower edge.", "In r²SCAN it isn't a half-metal.", "The remaining notes are on the crystal's structure and ground state.", "Another structure of this formula, one built by analogy in space group P-1, lies 24 meV per atom below the crystal.", "Its opposed V moments are equal, as in an antiferromagnet, and it counts as ferrimagnetic only because no symmetry relates their sites."]}, "run_times": {"this_property": ["HSE06 single point with band energies, 2 runs (10 atoms, 70 k-points, bands at 11 k-points, spin-polarised): 2.0 min each on 16 vCPUs (AMD EPYC).", "PBEsol+U single point, 4 runs (10 atoms, 12 k-points, spin-polarised): 8 to 56 s each on 4 vCPUs (AMD EPYC), summing to 97 s.", "PBEsol+U search for the lowest filling of the orbitals (10 atoms, 12 k-points, spin-polarised, light settings): 31 s on 4 vCPUs (AMD EPYC).", "Together these used 73 vCPU-minutes."]}}